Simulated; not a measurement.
{"formula": "Ca2NiPtN", "space_group": "P4/mmm", "property": "magnetic ground state among collinear orders", "method": {"name": "r²SCAN", "program": "dft", "known_error": "On metals of V to Ni other than oxides and halides in our tests, it told rightly whether a magnet has a net moment or is an antiferromagnet in 82 of 96, made strong magnets' net moments 14% too large on average, and gave moments to 13 of 22 that have no magnetic order. Its competing phases and elements may have used any of our builds. Put on one zero, their energies agreed within 0.13 meV per atom in nine of ten, but about one magnetic run in fifty ended in another state."}, "notes": ["The moments are spins alone, and a site's is that within a sphere whose radius is about 0.4 of its atom's shortest bond.", "The values with spin–orbit coupling rest on a further run, with no atom moved and the spins started along c. All the others leave it out.", "Plain r²SCAN's moments in the antiferromagnetic metals that we tested were about right where the measured ones are large, but 1 to 2 μB too high where those are about 2 μB or less. Plain r²SCAN also gives moments, small or large, to many metals that have no magnetic order."], "caution": "Some of these results are doubtful; see the notes after them.", "values": {"magnetic_order": "antiferromagnetic", "kind_of_order_is_decided_in_this_method": true, "net_moment_μB_per_formula_unit": 0.0, "site_moments_μB": {"Ni": [0.5, -0.5], "N": [0.23, -0.23, 0.0]}, "with_spin_orbit": {"sizes_of_spin_moments_μB": {"Ni": 0.5, "N": {"from": 0.0, "to": 0.23}}}, "without_it_on_the_same_k_points": {"sizes_of_spin_moments_μB": {"Ni": 0.5, "N": {"from": 0.0, "to": 0.23}}}, "list_of_orders": [{"order": "the ground state's order (spins opposed in half of the Ni–Ni pairs at 3.51 Å and 3/4 at 4.96 Å)", "energy_meV_per_magnetic_atom": -29}, {"order": "no moments", "energy_meV_per_magnetic_atom": -0.4}, {"order": "parallel spins (0.3 μB on Ni)", "energy_meV_per_magnetic_atom": 0}, {"order": "spins opposed in none of the Ni–Ni pairs at 3.51 Å and all at 4.96 Å", "energy_meV_per_magnetic_atom": 13.0}]}, "structure": {"cell": {"a": 4.96, "c": 3.521}, "sites": [["Ca", "2e", 0, 0.5, 0.5], ["Ni", "1a", 0, 0, 0], ["Pt", "1c", 0.5, 0.5, 0], ["N", "1b", 0, 0, 0.5]], "relaxed_in": "r²SCAN", "starting_structure": "a calculated one from the Alexandria database"}, "ground_state": {"method": "r²SCAN", "program": "dft", "energy_above_hull_meV_per_atom": 45}, "notes_on_the_results": {"notes": ["By their coarse meshes of k-points, the list's energies can be several meV off.", "Spins are opposed in half of the Ni–Ni pairs at 3.52 Å and in 3/4 at 4.96 Å. The pairs that N bridges at over 140° are Ni–N–Ni at 3.52 Å (180°), half opposed.", "This is the lowest state found from nine collinear starts. The list's distances and energies, per Ni, are from rougher runs with fewer k-points, on the structure relaxed from parallel spins. With the two compared states relaxed and with the full k-points, this state lies 35 meV per Ni below the state without moments. The list leaves out further states, from +18.7 up.", "By our own fit to the orders' energies, the couplings compete. So a non-collinear order, which this search leaves out, may be lower.", "The ground state's bands, in r²SCAN, touch or overlap only slightly, and that functional can close a real gap."]}}